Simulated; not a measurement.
{"material": "amorphous SiO₂/largely crystalline HfO₂ with an oxide layer of 75% Ho and 25% Gd", "family": "dipole layers between amorphous silica and largely crystalline hafnia", "design": {"dopant": "Ho", "codopant": "Gd", "share": 25}, "added_cations_1e14_per_cm2": {"Gd": 1.81, "Ho": 5.44}, "method": "Learned potentials made this structure. NEP89 quenched the two films, and PET-MAD relaxed them, and then, with every mass set to 25 u, melted the middle of the stack at 5000 K, held it at 3200 K for 4.5 ps, cooled it to 1400 K in 9 ps and then to 100 K, and relaxed it. r²SCAN in VASP at 420 eV (PAW, Γ point, dipole correction) then relaxed it for up to 12 steps, towards 0.12 eV/Å. Atoms tagged 0 stayed where the potentials put them, and those tagged 2 moved as one body. A threshold shift is the vacuum step of a blank, which is the same stack with a layer of HfO₂, less this stack's. The learned potential is poor for open 4f shells, so it melted Y in place of Gd, and only the DFT relaxation tells the two apart. There Gd is trivalent, with its 4f electrons held in the core, so their levels are left out of the gap. The learned potential is poor for open 4f shells, so it melted Y in place of Ho, and only the DFT relaxation tells the two apart. There Ho is trivalent, with its 4f electrons held in the core, so their levels are left out of the gap. Our DFT code has no PAW file of Eu, Gd or Yb with 4f in the core, so VASP calculated these cells. The undoped ones are our DFT code's.", "check_against_measurements": "This method missed its check: for six elements, differences between mean shifts were 0.32 V off, where 0.25 was allowed and predicting no change gives 0.44. That supports a large change's direction, and not its size. The other quantities are unchecked. Measured with Gd alone, in other stacks: about −0.35 V from a cap of unknown dose, though +0.11 V without the gate's silicon overlayer (Caraveo-Frescas et al., Applied Physics Letters, 2012). No measured shift was compared for Ho.", "limits": "There is no silicon channel, gate metal or fixed charge, and the layer was put at the interface by hand. The potentials have no explicit long-range electrostatics. PET-MAD's energies favour large dipoles more than r²SCAN's do, so it probably exaggerates differences between layers. The slab's free faces can set its gap. The melt's height is fixed by an assumed volume for each oxide, which the added thickness mostly repeats.", "note": "This is one small glass. Its step scatters from glass to glass by 0.6 to 1.2 V, depending on the layer, so only the mean of many is a prediction. A state's shares are of its weight inside VASP's PAW spheres, and another division would give other shares.", "caution": "Some of these results are doubtful; see the notes after them.", "zero_of_the_shifts": "The blank only adds HfO₂ to HfO₂, which should shift nothing, yet its vacuum step lies 0.26 ± 0.05 V from that of the stack with no layer, for an unknown cause. So the zero of these shifts is unsure by about that much, and those from the blank were mostly more negative than the measured ones. This layer's mean shift is negative from the blank and positive from the stack with no layer, so the calculation doesn't show which way it moves a threshold.", "threshold_shift_of_all_cells_V": {"mean": -0.245, "standard_error": 0.076, "cells": 127, "mean_from_the_stack_with_no_layer": 0.015}, "r2SCAN": {"vacuum_step_hafnia_less_silica_eV": -0.243, "slab_gap_eV": 4.053, "highest_filled_state_shares": {"Si": 0.0, "O": 0.93, "Hf": 0.07, "Ho": 0.0, "Gd": 0.0}, "lowest_empty_state_shares": {"Si": 0.0, "O": 0.17, "Hf": 0.74, "Ho": 0.06, "Gd": 0.02}, "threshold_shift_V": -1.005, "largest_force_left_eV_per_angstrom": 0.14, "dopants": {"Gd": {"effective_coordination_number": 5.33, "oxygen_bond_angstrom": 2.289, "share_of_its_oxygens_on_Si": 0.6, "share_of_its_oxygens_on_Hf": 0.2}, "Ho": {"effective_coordination_number": 5.24, "oxygen_bond_angstrom": 2.254, "share_of_its_oxygens_on_Si": 0.65, "share_of_its_oxygens_on_Hf": 0.3}}, "Si_O_Si_bridges": 39, "oxygens_on_one_Si": 18, "O_O_bonds": 0}, "structure_from_the_learned_potentials": {"cell_angstrom": [10.5, 10.5, 29.0], "elements": "Si O O O O O O Si O Si O O Si O Si Si O O O O O O O Si O Si Si Si O Si O O Si O Si O O O Si Si O O O O O O Si Si O O O O O O Si Si O O O O O Si Si O O O O Si O Si O Si Hf O O Hf O O Hf Hf Hf O O Hf O O Hf O O O O O O Hf Hf O O Hf O O O O O O O O Hf O O Hf O O Hf Hf O O Hf O O O O O O Hf O Hf O O O Hf O O O Hf Hf Hf Hf O O O O O Hf Hf O O O Ho Gd O Ho Ho Ho O Ho O O O O O Gd O O Ho", "tags": "11101010101011101001100101010110001111101001011000011100110100110100000121111222111222112121221211121112111222122122121122212111121221212121222211111111111111111111", "positions_angstrom": [[5.943, 10.16, 16.323], [0.989, 2.61, 9.508], [0.604, 7.176, 16.027], [4.388, 4.452, 6.072], [3.013, 4.014, 16.531], [7.135, 4.186, 6.005], [2.383, 2.945, 11.76], [8.097, 5.47, 6.38], [1.97, 5.946, 18.024], [2.338, 1.19, 5.816], [6.392, 1.197, 9.83], [5.652, 2.505, 7.449], [5.865, 7.627, 9.607], [7.194, 6.689, 9.749], [1.931, 7.234, 17.022], [0.326, 8.301, 8.441], [6.278, 9.104, 10.16], [5.387, 7.601, 8.05], [7.51, 8.94, 6.983], [6.626, 0.227, 12.336], [2.982, 8.654, 11.903], [2.685, 3.723, 7.784], [7.8, 0.941, 7.574], [0.369, 5.654, 12.444], [9.202, 10.196, 5.428], [6.41, 3.92, 11.629], [0.176, 9.542, 5.759], [1.649, 8.419, 11.075], [9.549, 5.746, 5.679], [3.754, 2.23, 11.127], [1.354, 5.397, 13.705], [5.148, 8.707, 5.788], [6.307, 1.23, 8.221], [0.181, 9.492, 7.373], [0.872, 3.081, 11.061], [3.727, 6.205, 13.052], [9.614, 8.403, 9.539], [4.728, 6.936, 10.548], [7.33, 5.206, 9.107], [5.132, 10.328, 6.044], [1.941, 0.897, 17.191], [1.743, 5.409, 5.844], [5.978, 4.854, 8.286], [0.943, 7.135, 11.874], [0.517, 6.892, 7.651], [3.472, 1.922, 9.551], [4.97, 6.615, 12.134], [0.481, 6.482, 6.077], [0.49, 7.967, 5.291], [2.345, 2.781, 5.359], [3.814, 0.568, 5.499], [5.752, 7.85, 12.809], [1.65, 8.347, 9.45], [8.765, 8.46, 12.198], [2.765, 4.144, 6.214], [6.256, 7.944, 6.719], [7.405, 4.121, 10.331], [2.692, 9.772, 14.227], [8.501, 5.274, 7.956], [6.164, 5.445, 12.23], [6.557, 0.323, 5.381], [7.849, 10.387, 6.312], [6.921, 10.461, 10.781], [10.469, 2.098, 11.962], [1.267, 0.123, 5.187], [9.353, 5.709, 12.899], [5.297, 0.058, 7.67], [2.272, 2.344, 8.529], [1.971, 1.234, 7.4], [5.749, 4.013, 6.895], [7.004, 6.656, 6.1], [9.472, 9.179, 10.98], [9.958, 2.144, 23.378], [4.842, 4.074, 19.973], [8.719, 2.862, 14.738], [0.732, 5.631, 19.724], [4.391, 8.606, 18.595], [3.56, 3.893, 23.805], [2.117, 7.392, 22.283], [4.708, 5.641, 23.371], [10.321, 2.347, 15.715], [7.195, 0.437, 19.974], [4.922, 5.847, 18.166], [9.956, 5.643, 23.387], [5.958, 5.642, 21.786], [6.0, 0.391, 23.752], [8.63, 3.68, 18.405], [9.776, 4.441, 16.776], [8.808, 7.395, 23.813], [9.907, 4.18, 19.7], [8.811, 0.4, 23.813], [4.634, 0.409, 19.743], [8.809, 3.892, 23.808], [4.707, 9.139, 23.377], [0.563, 8.936, 19.612], [0.707, 9.137, 21.801], [1.728, 2.503, 14.855], [5.624, 2.22, 19.671], [1.704, 7.377, 20.275], [0.751, 3.895, 23.751], [6.881, 7.449, 20.104], [1.88, 10.42, 19.952], [7.661, 5.468, 18.022], [3.235, 9.14, 21.989], [9.497, 9.839, 18.804], [6.989, 2.33, 18.143], [3.297, 1.998, 16.339], [8.487, 2.145, 21.989], [0.751, 0.394, 23.751], [7.373, 7.394, 22.28], [7.042, 0.79, 15.923], [3.56, 7.392, 23.804], [9.958, 9.143, 23.388], [3.45, 4.432, 18.497], [8.486, 9.146, 22.002], [3.232, 5.642, 21.988], [8.12, 0.499, 18.102], [0.714, 2.142, 21.796], [1.805, 8.64, 17.881], [5.501, 5.036, 15.166], [0.706, 5.646, 21.8], [3.238, 2.141, 21.995], [6.001, 3.898, 23.752], [5.881, 9.219, 19.668], [3.56, 0.39, 23.808], [9.341, 6.382, 16.884], [0.503, 4.635, 11.175], [9.48, 1.902, 17.505], [4.524, 0.311, 16.782], [7.374, 0.395, 22.285], [10.04, 7.046, 18.684], [8.485, 5.645, 21.998], [6.0, 7.388, 23.747], [6.281, 5.554, 19.638], [7.371, 3.895, 22.28], [3.146, 10.237, 18.41], [4.706, 2.142, 23.384], [4.492, 2.412, 14.696], [5.96, 2.148, 21.801], [7.309, 3.844, 20.137], [0.75, 7.394, 23.761], [5.961, 9.138, 21.794], [2.122, 3.891, 22.279], [2.123, 0.391, 22.28], [0.526, 9.633, 11.427], [3.791, 0.921, 12.039], [7.899, 6.982, 15.627], [6.517, 3.093, 15.082], [4.693, 9.777, 13.199], [4.933, 3.339, 11.254], [2.151, 7.63, 13.988], [1.638, 0.9, 13.288], [3.305, 4.412, 14.41], [10.219, 0.775, 14.443], [7.79, 6.993, 13.39], [3.188, 7.121, 15.952], [7.039, 3.035, 12.802], [6.712, 9.508, 17.68], [8.577, 0.042, 10.706], [2.14, 4.201, 20.002], [5.557, 6.844, 16.309], [5.64, 9.001, 15.251], [4.111, 2.484, 18.198], [8.646, 1.436, 13.014]]}, "structure_after_r2SCAN": {"cell_angstrom": [10.5, 10.5, 29.0], "elements": "Si O O O O O O Si O Si O O Si O Si Si O O O O O O O Si O Si Si Si O Si O O Si O Si O O O Si Si O O O O O O Si Si O O O O O O Si Si O O O O O Si Si O O O O Si O Si O Si Hf O O Hf O O Hf Hf Hf O O Hf O O Hf O O O O O O Hf Hf O O Hf O O O O O O O O Hf O O Hf O O Hf Hf O O Hf O O O O O O Hf O Hf O O O Hf O O O Hf Hf Hf Hf O O O O O Hf Hf O O O Ho Gd O Ho Ho Ho O Ho O O O O O Gd O O Ho", "tags": "11101010101011101001100101010110001111101001011000011100110100110100000121111222111222112121221211121112111222122122121122212111121221212121222211111111111111111111", "positions_angstrom": [[6.07, 10.223, 15.949], [0.965, 2.553, 9.474], [0.664, 7.199, 15.728], [4.388, 4.452, 6.072], [3.033, 4.03, 16.221], [7.135, 4.186, 6.005], [2.352, 3.042, 11.666], [8.097, 5.47, 6.38], [2.032, 5.948, 17.691], [2.338, 1.19, 5.816], [6.391, 1.21, 9.819], [5.652, 2.505, 7.449], [5.884, 7.627, 9.588], [7.216, 6.689, 9.74], [1.994, 7.249, 16.722], [0.326, 8.301, 8.441], [6.299, 9.109, 10.122], [5.387, 7.601, 8.05], [7.51, 8.94, 6.983], [6.645, 0.217, 12.276], [3.036, 8.618, 11.767], [2.685, 3.723, 7.784], [7.8, 0.941, 7.574], [0.325, 5.665, 12.28], [9.202, 10.196, 5.428], [6.43, 3.887, 11.591], [0.176, 9.542, 5.759], [1.692, 8.425, 10.964], [9.549, 5.746, 5.679], [3.715, 2.276, 11.093], [1.332, 5.352, 13.505], [5.148, 8.707, 5.788], [6.307, 1.23, 8.221], [0.181, 9.492, 7.373], [0.802, 3.065, 11.015], [3.706, 6.193, 12.896], [9.646, 8.392, 9.564], [4.725, 6.892, 10.449], [7.337, 5.196, 9.106], [5.132, 10.328, 6.044], [2.05, 0.896, 16.878], [1.743, 5.409, 5.844], [5.978, 4.854, 8.286], [0.944, 7.136, 11.7], [0.517, 6.892, 7.651], [3.488, 1.935, 9.518], [4.983, 6.572, 12.027], [0.481, 6.482, 6.077], [0.49, 7.967, 5.291], [2.345, 2.781, 5.359], [3.814, 0.568, 5.499], [5.767, 7.822, 12.656], [1.7, 8.397, 9.348], [8.859, 8.642, 12.254], [2.765, 4.144, 6.214], [6.256, 7.944, 6.719], [7.42, 4.08, 10.289], [2.619, 9.718, 14.069], [8.501, 5.274, 7.956], [6.172, 5.418, 12.133], [6.557, 0.323, 5.381], [7.849, 10.387, 6.312], [6.96, 10.469, 10.731], [10.419, 2.075, 11.93], [1.267, 0.123, 5.187], [9.319, 5.814, 12.745], [5.297, 0.058, 7.67], [2.272, 2.344, 8.529], [1.971, 1.234, 7.4], [5.749, 4.013, 6.895], [7.004, 6.656, 6.1], [9.53, 9.257, 10.956], [10.002, 2.152, 22.962], [4.896, 4.059, 19.616], [8.792, 2.948, 14.632], [0.771, 5.632, 19.349], [4.547, 8.62, 18.132], [3.604, 3.9, 23.389], [2.161, 7.399, 21.867], [4.752, 5.649, 22.955], [10.443, 2.478, 15.536], [7.297, 0.482, 19.588], [4.926, 5.875, 17.896], [10.0, 5.651, 22.971], [6.002, 5.65, 21.37], [6.044, 0.399, 23.336], [8.681, 3.714, 18.077], [9.914, 4.5, 16.521], [8.852, 7.402, 23.398], [9.908, 4.238, 19.396], [8.855, 0.408, 23.397], [4.738, 0.407, 19.337], [8.853, 3.9, 23.392], [4.751, 9.146, 22.961], [0.654, 8.953, 19.259], [0.751, 9.144, 21.386], [1.813, 2.494, 14.58], [5.701, 2.237, 19.265], [1.76, 7.372, 19.88], [0.795, 3.902, 23.335], [6.926, 7.457, 19.692], [1.98, 10.425, 19.575], [7.708, 5.482, 17.662], [3.279, 9.148, 21.573], [9.586, 9.831, 18.434], [7.038, 2.357, 17.67], [3.379, 2.023, 16.019], [8.531, 2.152, 21.573], [0.795, 0.401, 23.335], [7.417, 7.401, 21.864], [7.152, 0.787, 15.356], [3.604, 7.399, 23.388], [10.002, 9.15, 22.972], [3.496, 4.438, 18.17], [8.53, 9.153, 21.586], [3.276, 5.65, 21.572], [8.265, 0.532, 17.785], [0.758, 2.15, 21.38], [1.897, 8.662, 17.552], [5.557, 5.07, 14.942], [0.75, 5.654, 21.384], [3.282, 2.148, 21.579], [6.045, 3.906, 23.336], [5.987, 9.244, 19.261], [3.604, 0.397, 23.392], [9.404, 6.422, 16.584], [0.382, 4.615, 11.032], [9.61, 1.973, 17.298], [4.658, 0.386, 16.422], [7.418, 0.402, 21.869], [10.104, 7.084, 18.342], [8.529, 5.652, 21.582], [6.044, 7.396, 23.331], [6.322, 5.555, 19.274], [7.415, 3.902, 21.864], [3.241, 10.236, 18.039], [4.75, 2.149, 22.968], [4.582, 2.484, 14.44], [6.004, 2.156, 21.385], [7.335, 3.813, 19.729], [0.794, 7.402, 23.345], [6.005, 9.145, 21.378], [2.166, 3.899, 21.863], [2.167, 0.398, 21.865], [0.606, 9.676, 11.348], [3.688, 0.959, 11.985], [7.957, 7.099, 15.405], [6.561, 3.169, 14.988], [4.656, 9.762, 13.037], [4.931, 3.336, 11.236], [2.136, 7.586, 13.806], [1.559, 0.821, 13.157], [3.322, 4.37, 14.113], [10.246, 0.814, 14.418], [7.799, 7.112, 13.255], [3.242, 7.14, 15.658], [7.068, 3.011, 12.756], [6.853, 9.616, 17.302], [8.604, 0.068, 10.604], [2.161, 4.186, 19.624], [5.574, 6.914, 16.064], [5.689, 9.0, 14.981], [4.203, 2.519, 17.836], [8.574, 1.374, 13.121]]}, "notes_on_the_results": {"known_limit": "Where our DFT code holds a lanthanide's 4f shell in the core, it uses pslibrary's PAW files with an added f projector. That projector was set by agreement with VASP, so a repeat in VASP isn't wholly independent. "}, "run_times": ["melt and quench of 2 cells with the learned potential PET-MAD, 64 runs (164 atoms): 2,476 to 5,236 s each on 4 vCPUs (AMD EPYC, Intel Xeon).", "r²SCAN relaxation in VASP, 128 runs (164 atoms): 1,748 to 6,874 s each on 16 vCPUs (AMD EPYC, Intel Xeon).", "HSE06 single point in VASP, 4 runs (164 atoms): 1,313 to 2,103 s each on 16 vCPUs (AMD EPYC, Intel Xeon)."]}